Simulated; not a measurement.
{"formula": "Ta2Ge", "space_group": "I4/mcm", "property": "phonon-limited electrical resistivity", "method": {"name": "Harmonic phonons and their coupling to the electrons by linear response in PBEsol, with spin–orbit coupling, and then the Boltzmann equation, whose result our own script scales to the converged plasma energy", "program": "dft", "known_error": "In our tests on 16 heavy metals it gave 0.6 to 1.3 times the measured resistivities, and typically 0.85 times."}, "notes": ["The mesh of phonons stands for a supercell 15 Å wide. The electrons' smearing of 0.4 eV, with which the phonons were calculated, can hide a weak charge-density wave. For the sums over the Fermi surface, the phonons and their coupling were interpolated onto a much denser mesh.", "The resistivity that is given without an axis is the inverse of the conductivity's mean over directions, the mean free path is a mean too, and the plasma energy a root mean square.", "In our tests on 19 superconductors, which were without spin–orbit coupling, λ in PBEsol missed the value inferred from experiment by a factor of 1.4 on average.", "It's in PBEsol since we don't run r²SCAN's linear response with spin–orbit coupling."], "caution": "Some of these results are doubtful; see the notes after them.", "structure": {"cell": {"a": 6.194, "c": 5.234}, "sites": [["Ta", "8h", 0.1604, 0.6604, 0], ["Ge", "4a", 0, 0, 0.25]], "relaxed_in": "r²SCAN", "starting_structure": "a calculated one from the Alexandria database"}, "values": {"resistivity_300K_microohm_cm": 80, "resistivity_by_axis_300K_microohm_cm": {"a": 94, "c": 62}, "resistivity_rise_300K_percent_per_K": 0.35, "resistivity_77K_microohm_cm": 15, "resistivity_of_8nm_wire_along_best_of_three_axes_300K_microohm_cm": 82, "current_weighted_mean_free_path_300K_nm": 3.5, "drude_lifetime_300K_fs": 9.1, "electronic_thermal_conductivity_by_wiedemann_franz_300K_W_per_m_K": 9.1, "plasma_energy_eV": 2.6, "plasma_energy_by_axis_eV": {"a": 2.4, "c": 2.9}, "root_mean_square_fermi_speed_1e6_m_per_s": 0.28, "states_of_both_spins_at_fermi_level_per_eV_per_atom": 0.52, "electron_phonon_coupling_lambda": 0.47, "transport_electron_phonon_coupling": 0.5, "phonon_energy_below_which_half_of_the_transport_coupling_lies_meV": 13, "phonon_energy_below_which_half_of_the_resistivity_at_77K_lies_meV": 11}, "measured": ["Measured on Ta2Ge (phase not stated): resistivity 330 μΩ cm (298 K)."], "ground_state": {"method": "r²SCAN", "program": "dft", "energy_above_hull_meV_per_atom": 59, "magnetic_order": "none"}, "notes_on_the_results": {"notes": ["The values aren't for the structure given, but for the one to which it relaxes again in PBEsol without spin–orbit coupling, where its volume is 1.4% smaller.", "In μΩ cm, the resistivity is 1207 times the transport coupling, λ_tr, over the square of the plasma energy in eV, times 0.97 for how fully 300 K excites the phonons, and times 0.91 for the rest: the current favours the states that scatter least, and the bands change within kT of the Fermi level. The rise with temperature and the value at 77 K are by Ziman's formula, which at 77 K lay 10 to 80% above the full Boltzmann equation in our tests.", "The wire is a square one along c, the best of three directions at right angles, whose walls scatter every electron diffusely. Wires in other directions may differ: in our two tests on cubic metals, they gave up to 7% more in NiAl, and about twice as much in ReO₃.", "The mean free path isn't scaled to the converged plasma energy, and its convergence with the mesh for the Fermi surface wasn't checked. With an eighth of the points on the mesh for the Fermi surface, the resistivity comes out 1% lower, and the wire's differs by 1%. The full mesh's density of states is within 3% of the converged one. The phonons' own mesh wasn't refined. The phonons were calculated directly at none of the wavevectors that would double the primitive cell, so an instability there could be missed.", "The remaining notes are on the crystal's structure and ground state.", "Another structure of this formula, one from OQMD in space group Pnma, lies 53 meV per atom below the crystal."]}, "run_times": {"this_property": ["PBEsol single point, 2 runs (6 atoms): 4 s (5×5×5 k-mesh) and 7 s (864 k-points) on 4 vCPUs (Intel Xeon).", "PBEsol relaxation (6 atoms, 360 k-points, 5 steps): 8 s on 4 vCPUs (AMD EPYC).", "PBEsol+SOC DFPT electron–phonon coupling with its ground state, Boltzmann resistivity and Eliashberg equations (6 atoms, 6×6×6 k-mesh, 3×3×3 q-mesh, 16×16×16 fine k- and q-mesh): 14 min on 60 vCPUs (AMD EPYC).", "Together these used 14 vCPU-hours."]}}